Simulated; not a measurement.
{"series": "A free film of polar orthorhombic (Pca2₁) ZrO2 with (011) faces, 8 layers of cations thick, at its crystal's own lattice, with n × (H2O taken up) on each face of the cell, with 1 × (H⁺ taken off on the polarisation's positive face and H⁺ added on its negative one) in the cell", "what_changes": "the number n", "about": "These values are gathered from the members' own records, and the series may have further members that aren't given here. A pair of members is compared in the methods that have both. The methods disagree on it if two put it in opposite orders, each by more than any stated margin, and it's otherwise too close to tell if one is within that margin. Signs are counted likewise. A percentage is null where the mean size is within the margin. Agreement between methods doesn't show that they're right.", "quantities": [{"quantity": "the mean surface energy of its two faces, against free H2O at 0 K, in J/m²", "methods_and_checks": ["Single points, in VASP unless another code is named, on r²SCAN+rVV10 structures that the learned potential PET-MAD searched, at 0 K with static nuclei. One-shot HSE06 is HSE06's energy and levels on r²SCAN+rVV10's orbitals, without self-consistency. It hasn't been checked against measurements. A search with twice the effort, from another seed, found a lower form, by over 0.02 J/m², in 3 of 34 films with an ending or moved ions that keep their phase. The largest gain was 0.09 J/m², or 8% of their mean surface energy. The records give the forms so found, but a film with no such start may have missed as much."], "members": [{"member": "n = 1", "note": "The bare film that its change counts from is only metastable, 0.37 J/m² over one that has left the phase, in r²SCAN+rVV10.", "r²SCAN+rVV10": 0.988, "r²SCAN": 0.804, "PBEsol": 0.723, "LDA": 0.802, "one-shot HSE06": 0.748}, {"member": "n = 2", "note": "The bare film that its change counts from is only metastable, 0.37 J/m² over one that has left the phase, in r²SCAN+rVV10.", "r²SCAN+rVV10": 0.388, "r²SCAN": 0.257, "PBEsol": 0.208, "LDA": 0.15, "one-shot HSE06": 0.257}, {"member": "n = 3", "note": "The bare film that its change counts from is only metastable, 0.37 J/m² over one that has left the phase, in r²SCAN+rVV10. Some of its molecules are on no cation, and its levels depend on how those are turned, so they aren't compared.", "r²SCAN+rVV10": -0.117, "r²SCAN": -0.171, "PBEsol": -0.245, "LDA": -0.499, "one-shot HSE06": -0.072}, {"member": "n = 4", "note": "The bare film that its change counts from is only metastable, 0.37 J/m² over one that has left the phase, in r²SCAN+rVV10. Some of its molecules are on no cation, and its levels depend on how those are turned, so they aren't compared.", "r²SCAN+rVV10": -0.452, "r²SCAN": -0.444, "PBEsol": -0.545, "LDA": -0.977, "one-shot HSE06": -0.267}], "agreement": {"margin": 0.02, "all methods": {"on_each_member's_sign": {"agree": 4, "disagree": 0}, "on_each_pair's_order": {"agree": 6, "disagree": 0}}, "r²SCAN against r²SCAN+rVV10": {"on_each_member's_sign": {"agree": 4, "disagree": 0}, "on_each_pair's_order": {"agree": 6, "disagree": 0}, "mean_difference": -0.0902, "mean_absolute_difference_as_percent_of_the_mean_size": 19.4, "mean_absolute_difference_in_changes_between_members_as_percent_of_their_mean_size": 13.5}, "PBEsol against r²SCAN+rVV10": {"on_each_member's_sign": {"agree": 4, "disagree": 0}, "on_each_pair's_order": {"agree": 6, "disagree": 0}, "mean_difference": -0.167, "mean_absolute_difference_as_percent_of_the_mean_size": 34.2, "mean_absolute_difference_in_changes_between_members_as_percent_of_their_mean_size": 11.8}, "LDA against r²SCAN+rVV10": {"on_each_member's_sign": {"agree": 4, "disagree": 0}, "on_each_pair's_order": {"agree": 6, "disagree": 0}, "mean_difference": -0.333, "mean_absolute_difference_as_percent_of_the_mean_size": 68.4, "mean_absolute_difference_in_changes_between_members_as_percent_of_their_mean_size": 24.1}, "one-shot HSE06 against r²SCAN+rVV10": {"on_each_member's_sign": {"agree": 4, "disagree": 0}, "on_each_pair's_order": {"agree": 6, "disagree": 0}, "mean_difference": -0.0352, "mean_absolute_difference_as_percent_of_the_mean_size": 30.9, "mean_absolute_difference_in_changes_between_members_as_percent_of_their_mean_size": 30.1}}}, {"quantity": "the film's energy over the compound's usual crystal, against free H2O at 0 K, in meV per cation", "methods_and_checks": ["Single points, in VASP unless another code is named, on r²SCAN+rVV10 structures that the learned potential PET-MAD searched, at 0 K with static nuclei. One-shot HSE06 is HSE06's energy and levels on r²SCAN+rVV10's orbitals, without self-consistency. It hasn't been checked against measurements. A search with twice the effort, from another seed, found a lower form, by over 0.02 J/m², in 3 of 34 films with an ending or moved ions that keep their phase. The largest gain was 0.09 J/m², or 8% of their mean surface energy. The records give the forms so found, but a film with no such start may have missed as much."], "members": [{"member": "n = 1", "note": "The bare film that its change counts from is only metastable, 0.37 J/m² over one that has left the phase, in r²SCAN+rVV10.", "r²SCAN+rVV10": 326.3, "r²SCAN": 287.2, "PBEsol": 265.8, "LDA": 276.8, "one-shot HSE06": 283.3}, {"member": "n = 2", "note": "The bare film that its change counts from is only metastable, 0.37 J/m² over one that has left the phase, in r²SCAN+rVV10.", "r²SCAN+rVV10": 149.4, "r²SCAN": 125.9, "PBEsol": 113.8, "LDA": 84.4, "one-shot HSE06": 138.2}, {"member": "n = 3", "note": "The bare film that its change counts from is only metastable, 0.37 J/m² over one that has left the phase, in r²SCAN+rVV10. Some of its molecules are on no cation, and its levels depend on how those are turned, so they aren't compared.", "r²SCAN+rVV10": 0.2, "r²SCAN": -0.4, "PBEsol": -20.1, "LDA": -107.1, "one-shot HSE06": 41.2}, {"member": "n = 4", "note": "The bare film that its change counts from is only metastable, 0.37 J/m² over one that has left the phase, in r²SCAN+rVV10. Some of its molecules are on no cation, and its levels depend on how those are turned, so they aren't compared.", "r²SCAN+rVV10": -98.7, "r²SCAN": -81.2, "PBEsol": -108.7, "LDA": -248.3, "one-shot HSE06": -16.6}], "agreement": {"margin": 3.0, "all methods": {"on_each_member's_sign": {"agree": 3, "disagree": 1}, "on_each_pair's_order": {"agree": 6, "disagree": 0}}, "r²SCAN against r²SCAN+rVV10": {"on_each_member's_sign": {"agree": 3, "disagree": 0, "too_close_to_tell": 1}, "on_each_pair's_order": {"agree": 6, "disagree": 0}, "mean_difference": -11.4, "mean_absolute_difference_as_percent_of_the_mean_size": 14.0, "mean_absolute_difference_in_changes_between_members_as_percent_of_their_mean_size": 13.5}, "PBEsol against r²SCAN+rVV10": {"on_each_member's_sign": {"agree": 3, "disagree": 0, "too_close_to_tell": 1}, "on_each_pair's_order": {"agree": 6, "disagree": 0}, "mean_difference": -31.6, "mean_absolute_difference_as_percent_of_the_mean_size": 22.0, "mean_absolute_difference_in_changes_between_members_as_percent_of_their_mean_size": 11.7}, "LDA against r²SCAN+rVV10": {"on_each_member's_sign": {"agree": 3, "disagree": 0, "too_close_to_tell": 1}, "on_each_pair's_order": {"agree": 6, "disagree": 0}, "mean_difference": -92.9, "mean_absolute_difference_as_percent_of_the_mean_size": 64.6, "mean_absolute_difference_in_changes_between_members_as_percent_of_their_mean_size": 24.1}, "one-shot HSE06 against r²SCAN+rVV10": {"on_each_member's_sign": {"agree": 3, "disagree": 0, "too_close_to_tell": 1}, "on_each_pair's_order": {"agree": 6, "disagree": 0}, "mean_difference": 17.2, "mean_absolute_difference_as_percent_of_the_mean_size": 30.9, "mean_absolute_difference_in_changes_between_members_as_percent_of_their_mean_size": 30.0}}}, {"quantity": "the film's gap, in eV", "methods_and_checks": ["Single points, in VASP unless another code is named, on r²SCAN+rVV10 structures that the learned potential PET-MAD searched, at 0 K with static nuclei. One-shot HSE06 is HSE06's energy and levels on r²SCAN+rVV10's orbitals, without self-consistency. The crystals' ionisation energies in HSE06, one-shot or self-consistent, against 9 from photoemission on oxides and GaN: 7% off on average (our mark is 10%), and 3 are too large in size; the changes between them are 71% off (mark 50%), and 24 of 27 go the right way. This missed our marks. A search with twice the effort, from another seed, found a lower form, by over 0.02 J/m², in 3 of 34 films with an ending or moved ions that keep their phase. The largest gain was 0.09 J/m², or 8% of their mean surface energy. The records give the forms so found, but a film with no such start may have missed as much. With hydrogen on the faces, the levels depend on which of several nearly tied arrangements is lowest. In 33 of our first 94 watered films with several forms, those within 0.1 eV of each other differed by over 0.5 eV in the vacuum's step, and by up to 1.9 eV, or 30% of an ionisation energy. One-shot gaps are wider than self-consistent ones by 10% in TiO2, 32% in CeO2, and within 5% of them in our other compounds that had both."], "members": [{"member": "n = 1", "note": "The bare film that its change counts from is only metastable, 0.37 J/m² over one that has left the phase, in r²SCAN+rVV10.", "r²SCAN+rVV10": 4.03, "one-shot HSE06": 5.24}, {"member": "n = 2", "note": "The bare film that its change counts from is only metastable, 0.37 J/m² over one that has left the phase, in r²SCAN+rVV10.", "r²SCAN+rVV10": 4.28, "one-shot HSE06": 5.54}, {"member": "n = 3", "note": "The bare film that its change counts from is only metastable, 0.37 J/m² over one that has left the phase, in r²SCAN+rVV10. Some of its molecules are on no cation, and its levels depend on how those are turned, so they aren't compared."}, {"member": "n = 4", "note": "The bare film that its change counts from is only metastable, 0.37 J/m² over one that has left the phase, in r²SCAN+rVV10. Some of its molecules are on no cation, and its levels depend on how those are turned, so they aren't compared."}], "agreement": {"margin": 0.05, "one-shot HSE06 against r²SCAN+rVV10": {"on_each_member's_sign": {"agree": 2, "disagree": 0}, "on_each_pair's_order": {"agree": 1, "disagree": 0}, "mean_difference": 1.23, "mean_absolute_difference_as_percent_of_the_mean_size": 29.7, "mean_absolute_difference_in_changes_between_members_as_percent_of_their_mean_size": 20.0}}}, {"quantity": "the crystal's ionisation energy through the film's faces, as their mean, in eV", "methods_and_checks": ["Single points, in VASP unless another code is named, on r²SCAN+rVV10 structures that the learned potential PET-MAD searched, at 0 K with static nuclei. One-shot HSE06 is HSE06's energy and levels on r²SCAN+rVV10's orbitals, without self-consistency. The crystals' ionisation energies in HSE06, one-shot or self-consistent, against 9 from photoemission on oxides and GaN: 7% off on average (our mark is 10%), and 3 are too large in size; the changes between them are 71% off (mark 50%), and 24 of 27 go the right way. This missed our marks. A search with twice the effort, from another seed, found a lower form, by over 0.02 J/m², in 3 of 34 films with an ending or moved ions that keep their phase. The largest gain was 0.09 J/m², or 8% of their mean surface energy. The records give the forms so found, but a film with no such start may have missed as much. With hydrogen on the faces, the levels depend on which of several nearly tied arrangements is lowest. In 33 of our first 94 watered films with several forms, those within 0.1 eV of each other differed by over 0.5 eV in the vacuum's step, and by up to 1.9 eV, or 30% of an ionisation energy. One-shot gaps are wider than self-consistent ones by 10% in TiO2, 32% in CeO2, and within 5% of them in our other compounds that had both."], "members": [{"member": "n = 1", "note": "The bare film that its change counts from is only metastable, 0.37 J/m² over one that has left the phase, in r²SCAN+rVV10.", "r²SCAN+rVV10": 7.19, "one-shot HSE06": 7.94}, {"member": "n = 2", "note": "The bare film that its change counts from is only metastable, 0.37 J/m² over one that has left the phase, in r²SCAN+rVV10.", "r²SCAN+rVV10": 6.74, "one-shot HSE06": 7.49}, {"member": "n = 3", "note": "The bare film that its change counts from is only metastable, 0.37 J/m² over one that has left the phase, in r²SCAN+rVV10. Some of its molecules are on no cation, and its levels depend on how those are turned, so they aren't compared."}, {"member": "n = 4", "note": "The bare film that its change counts from is only metastable, 0.37 J/m² over one that has left the phase, in r²SCAN+rVV10. Some of its molecules are on no cation, and its levels depend on how those are turned, so they aren't compared."}], "agreement": {"margin": 0.05, "one-shot HSE06 against r²SCAN+rVV10": {"on_each_member's_sign": {"agree": 2, "disagree": 0}, "on_each_pair's_order": {"agree": 1, "disagree": 0}, "mean_difference": 0.75, "mean_absolute_difference_as_percent_of_the_mean_size": 10.8, "mean_absolute_difference_in_changes_between_members_as_percent_of_their_mean_size": 0.0}}}, {"quantity": "the energy of the change from the bare film, against free H2O at 0 K, in eV for the whole cell", "methods_and_checks": ["Single points, in VASP unless another code is named, on r²SCAN+rVV10 structures that the learned potential PET-MAD searched, at 0 K with static nuclei. One-shot HSE06 is HSE06's energy and levels on r²SCAN+rVV10's orbitals, without self-consistency. It hasn't been checked against measurements. A search with twice the effort, from another seed, found a lower form, by over 0.02 J/m², in 3 of 34 films with an ending or moved ions that keep their phase. The largest gain was 0.09 J/m², or 8% of their mean surface energy. The records give the forms so found, but a film with no such start may have missed as much."], "members": [{"member": "n = 1", "note": "The bare film that its change counts from is only metastable, 0.37 J/m² over one that has left the phase, in r²SCAN+rVV10.", "r²SCAN+rVV10": -4.485, "r²SCAN": -4.187, "PBEsol": -4.014, "LDA": -4.722, "one-shot HSE06": -3.868}, {"member": "n = 2", "note": "The bare film that its change counts from is only metastable, 0.37 J/m² over one that has left the phase, in r²SCAN+rVV10.", "r²SCAN+rVV10": -7.315, "r²SCAN": -6.767, "PBEsol": -6.445, "LDA": -7.801, "one-shot HSE06": -6.189}, {"member": "n = 3", "note": "The bare film that its change counts from is only metastable, 0.37 J/m² over one that has left the phase, in r²SCAN+rVV10. Some of its molecules are on no cation, and its levels depend on how those are turned, so they aren't compared.", "r²SCAN+rVV10": -9.701, "r²SCAN": -8.788, "PBEsol": -8.588, "LDA": -10.866, "one-shot HSE06": -7.74}, {"member": "n = 4", "note": "The bare film that its change counts from is only metastable, 0.37 J/m² over one that has left the phase, in r²SCAN+rVV10. Some of its molecules are on no cation, and its levels depend on how those are turned, so they aren't compared.", "r²SCAN+rVV10": -11.284, "r²SCAN": -10.081, "PBEsol": -10.006, "LDA": -13.125, "one-shot HSE06": -8.665}], "agreement": {"margin": 0.03, "all methods": {"on_each_member's_sign": {"agree": 4, "disagree": 0}, "on_each_pair's_order": {"agree": 6, "disagree": 0}}, "r²SCAN against r²SCAN+rVV10": {"on_each_member's_sign": {"agree": 4, "disagree": 0}, "on_each_pair's_order": {"agree": 6, "disagree": 0}, "mean_difference": 0.741, "mean_absolute_difference_as_percent_of_the_mean_size": 9.0, "mean_absolute_difference_in_changes_between_members_as_percent_of_their_mean_size": 13.5}, "PBEsol against r²SCAN+rVV10": {"on_each_member's_sign": {"agree": 4, "disagree": 0}, "on_each_pair's_order": {"agree": 6, "disagree": 0}, "mean_difference": 0.933, "mean_absolute_difference_as_percent_of_the_mean_size": 11.4, "mean_absolute_difference_in_changes_between_members_as_percent_of_their_mean_size": 11.7}, "LDA against r²SCAN+rVV10": {"on_each_member's_sign": {"agree": 4, "disagree": 0}, "on_each_pair's_order": {"agree": 6, "disagree": 0}, "mean_difference": -0.932, "mean_absolute_difference_as_percent_of_the_mean_size": 11.4, "mean_absolute_difference_in_changes_between_members_as_percent_of_their_mean_size": 24.1}, "one-shot HSE06 against r²SCAN+rVV10": {"on_each_member's_sign": {"agree": 4, "disagree": 0}, "on_each_pair's_order": {"agree": 6, "disagree": 0}, "mean_difference": 1.58, "mean_absolute_difference_as_percent_of_the_mean_size": 19.3, "mean_absolute_difference_in_changes_between_members_as_percent_of_their_mean_size": 30.0}}}, {"quantity": "the mean surface stress, in N/m", "methods_and_checks": ["Single points, in VASP unless another code is named, on r²SCAN+rVV10 structures that the learned potential PET-MAD searched, at 0 K with static nuclei. One-shot HSE06 is HSE06's energy and levels on r²SCAN+rVV10's orbitals, without self-consistency. It hasn't been checked against measurements. A search with twice the effort, from another seed, found a lower form, by over 0.02 J/m², in 3 of 34 films with an ending or moved ions that keep their phase. The largest gain was 0.09 J/m², or 8% of their mean surface energy. The records give the forms so found, but a film with no such start may have missed as much."], "members": [{"member": "n = 1", "note": "The bare film that its change counts from is only metastable, 0.37 J/m² over one that has left the phase, in r²SCAN+rVV10.", "r²SCAN+rVV10": 0.81}, {"member": "n = 2", "note": "The bare film that its change counts from is only metastable, 0.37 J/m² over one that has left the phase, in r²SCAN+rVV10.", "r²SCAN+rVV10": 0.42}, {"member": "n = 3", "note": "The bare film that its change counts from is only metastable, 0.37 J/m² over one that has left the phase, in r²SCAN+rVV10. Some of its molecules are on no cation, and its levels depend on how those are turned, so they aren't compared.", "r²SCAN+rVV10": 0.53}, {"member": "n = 4", "note": "The bare film that its change counts from is only metastable, 0.37 J/m² over one that has left the phase, in r²SCAN+rVV10. Some of its molecules are on no cation, and its levels depend on how those are turned, so they aren't compared.", "r²SCAN+rVV10": -0.18}]}, {"quantity": "the vacuum's level beside the polarisation's negative face, over that beside its positive one, in eV", "methods_and_checks": ["Single points, in VASP unless another code is named, on r²SCAN+rVV10 structures that the learned potential PET-MAD searched, at 0 K with static nuclei. One-shot HSE06 is HSE06's energy and levels on r²SCAN+rVV10's orbitals, without self-consistency. It hasn't been checked against measurements. A search with twice the effort, from another seed, found a lower form, by over 0.02 J/m², in 3 of 34 films with an ending or moved ions that keep their phase. The largest gain was 0.09 J/m², or 8% of their mean surface energy. The records give the forms so found, but a film with no such start may have missed as much. With hydrogen on the faces, the levels depend on which of several nearly tied arrangements is lowest. In 33 of our first 94 watered films with several forms, those within 0.1 eV of each other differed by over 0.5 eV in the vacuum's step, and by up to 1.9 eV, or 30% of an ionisation energy."], "members": [{"member": "n = 1", "note": "The bare film that its change counts from is only metastable, 0.37 J/m² over one that has left the phase, in r²SCAN+rVV10.", "r²SCAN+rVV10": -0.12, "r²SCAN": -0.12, "PBEsol": -0.04, "LDA": -0.02}, {"member": "n = 2", "note": "The bare film that its change counts from is only metastable, 0.37 J/m² over one that has left the phase, in r²SCAN+rVV10.", "r²SCAN+rVV10": -1.12, "r²SCAN": -1.13, "PBEsol": -1.02, "LDA": -1.0}], "agreement": {"margin": 0.05, "all methods": {"on_each_member's_sign": {"agree": 1, "disagree": 0, "too_close_to_tell": 1}, "on_each_pair's_order": {"agree": 1, "disagree": 0}}, "r²SCAN against r²SCAN+rVV10": {"on_each_member's_sign": {"agree": 2, "disagree": 0}, "on_each_pair's_order": {"agree": 1, "disagree": 0}, "mean_difference": -0.005, "mean_absolute_difference_as_percent_of_the_mean_size": 0.8, "mean_absolute_difference_in_changes_between_members_as_percent_of_their_mean_size": 1.0}, "PBEsol against r²SCAN+rVV10": {"on_each_member's_sign": {"agree": 1, "disagree": 0, "too_close_to_tell": 1}, "on_each_pair's_order": {"agree": 1, "disagree": 0}, "mean_difference": 0.09, "mean_absolute_difference_as_percent_of_the_mean_size": 14.5, "mean_absolute_difference_in_changes_between_members_as_percent_of_their_mean_size": 2.0}, "LDA against r²SCAN+rVV10": {"on_each_member's_sign": {"agree": 1, "disagree": 0, "too_close_to_tell": 1}, "on_each_pair's_order": {"agree": 1, "disagree": 0}, "mean_difference": 0.11, "mean_absolute_difference_as_percent_of_the_mean_size": 17.7, "mean_absolute_difference_in_changes_between_members_as_percent_of_their_mean_size": 2.0}}}, {"quantity": "the polar shift in the film's middle, as a percentage of the crystal's", "methods_and_checks": ["Single points, in VASP unless another code is named, on r²SCAN+rVV10 structures that the learned potential PET-MAD searched, at 0 K with static nuclei. One-shot HSE06 is HSE06's energy and levels on r²SCAN+rVV10's orbitals, without self-consistency. It hasn't been checked against measurements. A search with twice the effort, from another seed, found a lower form, by over 0.02 J/m², in 3 of 34 films with an ending or moved ions that keep their phase. The largest gain was 0.09 J/m², or 8% of their mean surface energy. The records give the forms so found, but a film with no such start may have missed as much. With hydrogen on the faces, the levels depend on which of several nearly tied arrangements is lowest. In 33 of our first 94 watered films with several forms, those within 0.1 eV of each other differed by over 0.5 eV in the vacuum's step, and by up to 1.9 eV, or 30% of an ionisation energy."], "members": [{"member": "n = 1", "note": "The bare film that its change counts from is only metastable, 0.37 J/m² over one that has left the phase, in r²SCAN+rVV10.", "r²SCAN+rVV10": 107.0}, {"member": "n = 2", "note": "The bare film that its change counts from is only metastable, 0.37 J/m² over one that has left the phase, in r²SCAN+rVV10.", "r²SCAN+rVV10": 104.0}, {"member": "n = 3", "note": "The bare film that its change counts from is only metastable, 0.37 J/m² over one that has left the phase, in r²SCAN+rVV10. Some of its molecules are on no cation, and its levels depend on how those are turned, so they aren't compared.", "r²SCAN+rVV10": 108.0}, {"member": "n = 4", "note": "The bare film that its change counts from is only metastable, 0.37 J/m² over one that has left the phase, in r²SCAN+rVV10. Some of its molecules are on no cation, and its levels depend on how those are turned, so they aren't compared.", "r²SCAN+rVV10": 105.0}]}]}